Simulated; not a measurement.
{"formula": "FeNiSb6", "space_group": "C2/m", "property": "plasma frequency and Fermi velocity", "method": {"name": "r²SCAN", "program": "The DFT code and BoltzTraP2 26.3.1", "known_error": "In our tests on 28 metals, its plasma frequencies missed the measured ones by 13% in the median and were mostly too high, most of all in the magnets Fe and FeSn, at 1.7 and 2.6 times the measured."}, "caution": "Some of these results are doubtful; see the notes after them.", "structure": {"cell": {"a": 12.836, "b": 9.1, "c": 9.095, "beta": 134.85}, "sites": [["Fe", "4e", 0.25, 0.25, 0], ["Ni", "4f", 0.25, 0.25, 0.5], ["Sb", "4i", 0.1595, 0, 0.5027], ["Sb", "4i", 0.1725, 0, 0.8323], ["Sb", "8j", 0.0038, 0.3416, 0.6689], ["Sb", "8j", 0.1581, 0.1651, 0.1549]], "relaxed_in": "r²SCAN", "starting_structure": "a calculated one from the Materials Project"}, "values": {"plasma_frequency_eV": null, "rms_fermi_velocity_1e5_m_per_s": null, "resistivity_times_mean_free_path_1e-16_ohm_m2": null}, "ground_state": {"method": "r²SCAN", "program": "dft", "energy_above_hull_meV_per_atom": 0, "magnetic_order": "none"}, "notes_on_the_results": {"notes": ["The sums over the Fermi surface are at 300 K, without spin–orbit coupling. The plasma frequency is Drude's, unscreened. All electrons are taken to have one mean free path λ, which isn't calculated. Correlations that make electrons heavier are left out. The figures below failed a check, so they are only a guide, and aren't given as values.", "The plasma frequency is 0.21 eV at 9° from a, 0.13 along b and 0.11 at 9° from the normal to the ab plane, with a root mean square of 0.16. The root-mean-square velocity is 3.50 × 10⁵ m/s. On their own k-mesh, these sums have 0.002 states per eV and atom at the Fermi level.", "The resistivity times λ is 4500 × 10⁻¹⁶ Ω m² at 9° from a, 9500 along b and 14000 at 9° from the normal to the ab plane, with a harmonic mean of 7500. A product of over 999 isn't given as a value, since it is only rough, and the k-mesh's noise can make it far too low.", "With under 0.02 states per eV and atom at the Fermi level the sums are unsure, since the k-meshes may miss or misjudge such small pockets of carriers. The valence and conduction bands overlap by next to nothing, if at all, so the number of carriers depends strongly on the temperature.", "These figures aren't settled: between the two densest k-meshes that were used, the lowest, the middle and the highest plasma frequency differ by 0.01, 0.00 and 0.02 eV, and their root mean square by 7%.", "A plasma frequency under 0.2 eV may be mostly the k-mesh's noise.", "A check of the slopes at some points suggests that the interpolation makes the plasma frequency about 5% too low.", "The remaining notes are on the crystal's structure and ground state.", "The ground state's bands, in r²SCAN, touch or overlap only slightly, and that functional can close a real gap."]}, "run_times": {"this_property": ["r²SCAN single point with band energies, 22 runs (16 atoms, 108 k-points): from 20 s (bands at 57 k-points) to 2.2 min (bands at 992 k-points) on 16 vCPUs, summing to 27 min.", "BoltzTraP2, band interpolation and Boltzmann transport, 4 runs (16 atoms): from 3 s (5 bands, 57 irreducible k-points) to 7 s (6 bands, 1,062 irreducible k-points) on 4 vCPUs (AMD EPYC), summing to 16 s.", "BoltzTraP2, band interpolation and Boltzmann transport, 2 runs (16 atoms, 6 bands): 32 s (3,457 irreducible k-points) and 3.4 min (8,928 irreducible k-points) on 32 vCPUs (AMD EPYC).", "Together these used 9.3 vCPU-hours."]}}